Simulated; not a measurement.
{"formula": "Ba2Sc2Mg15", "space_group": "R-3m", "property": "plasma frequency and Fermi velocity", "method": {"name": "r²SCAN", "program": "The DFT code and BoltzTraP2 26.3.1", "known_error": "In our tests on 28 metals, its plasma frequencies missed the measured ones by 13% in the median and were mostly too high, most of all in the magnets Fe and FeSn, at 1.7 and 2.6 times the measured."}, "notes": ["BoltzTraP2 interpolated the bands from 2288 irreducible k-points. The sums over the Fermi surface are at 300 K, without spin–orbit coupling. The plasma frequency is Drude's, unscreened. All electrons are taken to have one mean free path λ, which isn't calculated. Correlations that make electrons heavier are left out.", "These are the figures of the magnetic order that is given, and can change much with that order.", "The remaining notes are on the crystal's structure and ground state.", "r²SCAN can give a metal moments that are too large, or that the real one lacks, and can choose the wrong order."], "caution": "The crystal's structure or ground state is in some doubt; see the notes after the results.", "values": {"plasma_frequency_eV": 2.67, "rms_fermi_velocity_1e5_m_per_s": 3.45, "resistivity_times_mean_free_path_1e-16_ohm_m2": 26.2, "lowest_plasma_frequency_eV": 2.66, "highest_plasma_frequency_eV": 2.67, "resistivity_times_mean_free_path_along_best_axis_1e-16_ohm_m2": 26.1, "resistivity_times_mean_free_path_along_worst_axis_1e-16_ohm_m2": 26.5, "spin_polarisation_of_current_percent": -13}, "structure": {"cell": {"a": 10.71, "c": 15.515}, "sites": [["Ba", "6c", 0, 0, 0.3393], ["Sc", "6c", 0, 0, 0.0966], ["Mg", "9d", 0.5, 0, 0.5], ["Mg", "18f", 0.2865, 0, 0], ["Mg", "18h", 0.1652, 0.8348, 0.1821]], "relaxed_in": "r²SCAN", "starting_structure": "a calculated one from the Alexandria database"}, "ground_state": {"method": "r²SCAN", "program": "dft", "energy_above_hull_meV_per_atom": 27, "magnetic_order": "ferromagnetic", "kind_of_order_is_decided_in_this_method": false}, "notes_on_the_results": {"notes": ["The plasma frequency is 2.67 eV in the ab plane and 2.66 along c, with a root mean square of 2.67.", "The resistivity times λ is 26.1 × 10⁻¹⁶ Ω m² in the ab plane and 26.5 along c, with a harmonic mean of 26.2.", "The mean plasma frequency is 1.76 eV for the majority spin and 2.00 eV for the minority spin, which add in squares. In these sums the two spins have 0.31 and 0.31 states per eV and atom, with root-mean-square velocities of 3.23 and 3.66 × 10⁵ m/s. With one relaxation time, the current's spin polarisation is 13%, in favour of the minority spin.", "The remaining notes are on the crystal's structure and ground state.", "The magnetic order is undecided, since the lowest states are too close to rank with confidence."]}, "run_times": {"this_property": ["r²SCAN single point with band energies, 15 runs (19 atoms, 6×6×6 k-mesh, spin-polarised): from 31 s (bands at 26 k-points) to 2.2 min (bands at 489 k-points) on 16 vCPUs (AMD EPYC), summing to 20 min.", "BoltzTraP2, band interpolation and Boltzmann transport, 6 runs (19 atoms): from 3 s (23 bands, 26 irreducible k-points) to 37 s (25 bands, 2,288 irreducible k-points) on 4 vCPUs (AMD EPYC), summing to 65 s.", "Together these used 5.5 vCPU-hours."]}}